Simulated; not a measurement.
{"film": "amorphous In–Ga oxide (In:Ga = 3:1)", "defect": "one added O", "series": "Added O atoms in amorphous In–Ga oxide (In:Ga = 3:1), from site to site", "method": "Plane-wave PAW DFT in our DFT code, at the one k-point (¼, ¼, ¼) and at the film's own fixed lattice. r²SCAN found the structures, with the middle of a smooth cutoff at 330 eV in the searches and then at 540 eV. HSE06, DD-PBE0 and HISS are single points at those structures, at 510 eV. DD-PBE0 has 1/ε∞ = 0.255 of exact exchange, by the film's calculated ε∞, and HISS is a double range-separated hybrid. An even number of electrons was relaxed without spin, and then tested for a lower magnetic state in r²SCAN, but in the hybrids only at a peroxide's saddles with a narrow gap. \"HSE06, relaxed\" is no single point, but has each structure converged again in HSE06. At each charge DFT relaxed starting structures about the site. Where a first round of those gave a form of the wanted sort, with an even number of electrons, a learned potential proposed more. The lowest form of that sort was taken, which needn't be the lowest in the cell. Where hops were searched, it then settled, step by step, into any lower minimum that it reaches with its charge kept, either over less than 0.2 eV or, if that minimum is no hop away, by a way no higher than its lowest hop. The film wasn't annealed about it. At −2 the added O is an oxide ion like the rest, and is taken to be the one that is left over when all O are matched to the perfect film's sites by the least movement. At 0 two O are bonded, as a peroxide. The first starts lay within about 3.5 Å of the chosen O, and were followed wherever they relaxed to. The charge −1, which has one hole within 4.2 Å of the added O, was searched from their forms. A single hole counts as trapped if two atoms have at least 0.45 of its spin in r²SCAN, by Hirshfeld's moments. r²SCAN tends to spread a hole, and to distort the film too little about it. It may find none where a hybrid would, and the hybrids' single points may bind one too weakly. That, or a missed form, would make the correlation energy U too low. So a hole was also relaxed in HSE06 directly, with the metals pushed back from one O near the defect, and the spin set there. It began from r²SCAN's lowest minimum, or from the form with no hole, and r²SCAN's starts may include its result. In \"HSE06, relaxed\", levels and comparisons between sites take the lower of the two forms, unless that hole went over 4.2 Å away. Where it's over 0.1 eV the lower, those comparisons leave out the other methods' values that involve this charge, as a film's means always do. They leave out those values in every method where HSE06's hole didn't stay at the defect, and r²SCAN's lies over 0.2 eV above one that spread or went elsewhere. A formation energy has the Fermi level at the same method's conduction edge, counts O from ½O₂ at rest, and has Kumagai and Oba's correction for a charge's images. A level (q/q′) is the Fermi level at which those charges' lowest forms tie. Unless they say otherwise, levels are counted from the same method's conduction edge in the perfect cell, with its atoms at rest, so a positive one is in the band. The valence edge is that cell's highest filled level, and a level under it means that the holes would rather be in the band. Two charges' forms may lie at different places, and what is calculated from both then includes the energy of that move. The edges are from a 2×2×2 mesh through Γ. Electrons that spread over more than a quarter of the atoms are the band's, and give no value. Atoms' charges and spins, lengths and harmonic wavenumbers are r²SCAN's, the last with all but the defect's own atoms held. A free energy adds the ideal gases, those atoms' modes and an O₂'s spin states, less the chosen O's three modes for each O of the film that those atoms include or replace, and no other change in the film's vibrations or edges. To see whether the glass itself had relaxed, each of r²SCAN's forms was undone and relaxed, which can miss a gain. A form one hop away wasn't, and may include one. It's the end of a hop that was recorded, and others may end lower. In, Ga and Zn count as bonded to O, F or N within 2.65, 2.35 and 2.5 Å, and to Cl within 0.35 more. Two anions are bonded within 2.1 Å, or 2.3 with Cl. A metal's count of O leaves out an added O₂. Its bond to O is broken or made if it passes that length by 0.15 Å on both sides. Coordinates are in Å from the middle of the defect's anions, or from the O that has most of a lone hole, as are a form's distances to the chosen site and to other forms. The film's change leaves out any atom that is added or taken out, with its bonds.", "film's_making": "The film is modelled by 8 cubic, periodic and stoichiometric cells of 180 atoms, with no surface and no hydrogen of their own. A learned potential cooled each from a melt, at 10 K/ps from 1,900 to 700 K, at no pressure. r²SCAN relaxed the cells to zero pressure, though a cube keeps a shear stress of about 1 GPa, and aged them: it put a vacancy (neutral, and +2) or a proton at each O, or a hydride beside each metal atom, relaxed, undid that and relaxed again, and kept any form that was over 0.04 eV lower with no O–O or metal–metal bond. A wider search can still find lower ones. A sputtered or ALD film isn't made so, and its structure may differ.", "known_errors": "At 30 sites of ten such defects in three compositions, r²SCAN's search was repeated with up to twice the starts and other random shakes. Of their 55 forms, 51 kept their energy within 0.05 eV. The other four differed by 0.3 to 0.5 eV (20 to 35% of r²SCAN's mean gap), two each way, so a search can miss a lower form. In cells four times as large, relaxed again in r²SCAN at the lower cutoff and with no new search, 55 formation energies moved by 0.13 eV, and 39 levels by 0.12 (root mean squares; both about 9% of that gap). Those of charged added O, of two holes and of two trapped electrons moved by up to 0.5. At the same structures, 16 r²SCAN levels differed in VASP by 0.04 eV, and 47 formation energies by 0.08 (root mean squares; 3 and 6% of that gap). From each method's conduction edge, 27 two-electron levels of added O, and of N, F or Cl in an O's place, lay on average 0.60 eV higher in r²SCAN than in the RPA with G₀W₀'s edge, and 0.42 higher in HSE06 (20 and 14% of G₀W₀'s gap). DD-PBE0's and HISS's differed from the RPA's by 2 and 4% of it (root mean squares).", "lab_check": "No energy or level of this defect in an amorphous film was compared with a measurement, so those and their trends with composition are unchecked. We found no sound measured energy of a peroxide of In, Ga or Zn. In crystals, the enthalpies of making Li₂O₂, SrO₂ and BaO₂ from their metals' oxides and O₂ were compared with measured ones, at 298 K and with r²SCAN's harmonic modes. HSE06's were too high by 0.29 eV for each added O (a root mean square; 49% of their size), which misses our bar of 0.2 eV, DD-PBE0's by 49%, HISS's by 41% and r²SCAN's by 27%. HSE06's changes between metals were off by 17% of the measured changes, within our bar of 50%. HSE06's gap of amorphous InGaZnO₄ is 21% under measured ones, and DD-PBE0's and HISS's are 8 to 9% over.", "cell": {"atoms": "In54 Ga18 O108", "side_Å": 13.36, "film's_density_g/cm³": 6.51}, "site": "cell 2, site 144, an O that was chosen at random, apart from its cell's others", "cell's_gap_eV": {"r²SCAN": 1.31, "HSE06": 2.28, "DD-PBE0": 3.02, "HISS": 3.21, "HSE06, relaxed": 2.39}, "calculated_static_permittivity_in_the_correction": 15.0, "charges": [{"charge": "0", "starting_structures": "51", "it_is": "a peroxide ion", "bonds": ["O–O at 1.458 Å"], "its_anions": [{"atom": "O", "its_metals_(and_how_many_O_each_has)": "In at 2.23 Å (6 O), In at 2.24 Å (6 O)", "Bader_charge_e": -0.68}, {"atom": "O", "its_metals_(and_how_many_O_each_has)": "In at 2.07 Å (6 O), In at 2.17 Å (6 O)", "Bader_charge_e": -0.68}], "from_the_chosen_site_Å": 3.17, "film's_change": {"furthest_move": "O by 0.70 Å", "move_over_0.5_Å": "1 O", "bonds_broken": "1 In–O", "bonds_made": "1 Ga–O"}, "atoms_within_3.5_Å_xyz": "O -0.72 0.05 0.06; O 0.72 -0.05 -0.06; In 1.38 1.90 0.09; In -1.24 0.63 2.17; In 1.67 -1.71 0.98; In -1.72 1.45 -1.36; O -0.03 -1.21 2.44; O 0.33 2.07 2.23; Ga -1.38 -2.36 1.42; O -0.30 3.00 -0.74; O 2.17 -1.79 -1.38; O 0.11 -3.11 0.45; O 1.96 1.30 -2.18; O -2.69 1.56 0.82; O -0.89 -1.99 -2.57; O -2.64 -1.05 1.97; O -3.17 -0.21 -1.38", "its_own_atoms'_wavenumbers_cm⁻¹": [931, 557, 406, 309, 258, 230], "formation_energy_eV": {"r²SCAN": 0.69, "HSE06": 0.84, "DD-PBE0": 0.84, "HISS": 0.77, "HSE06, relaxed": 0.77}, "to_add_for_a_free_energy_eV": {"against": "0.2 bar of O₂"}}, {"charge": "−1", "starting_structures": "8", "its_anions": [{"atom": "O", "its_metals_(and_how_many_O_each_has)": "In at 2.11 Å (6 O), In at 2.14 Å (6 O), In at 2.49 Å (6 O)", "Bader_charge_e": -0.85, "spin": 0.68}], "atoms_with_at_least_0.1_of_the_hole's_spin": [{"atom": "O", "its_metals_(and_how_many_O_each_has)": "In at 2.11 Å (6 O), In at 2.14 Å (6 O), In at 2.49 Å (6 O)", "Bader_charge_e": -0.85, "spin": 0.68, "is_the_defect's_own_atom": true}, {"atom": "O", "its_metals_(and_how_many_O_each_has)": "In at 2.07 Å (6 O), In at 2.11 Å (5 O), In at 2.15 Å (6 O)", "Bader_charge_e": -1.21, "spin": 0.14, "from_the_first_Å": 2.44, "is_the_defect's_own_atom": false}], "from_the_chosen_site_Å": 4.32, "film's_change": {"furthest_move": "O by 1.00 Å", "move_over_0.5_Å": "1 O", "bonds_made": "1 In–O"}, "atoms_within_3.5_Å_xyz": "O 0.00 0.00 0.00; In -1.41 1.44 -0.64; In -0.96 -1.84 0.53; O 0.55 2.02 1.26; In 2.21 1.01 0.56; O 2.14 0.11 -1.40; O -0.34 -0.91 2.49; O -0.54 -1.90 -1.90; O -0.72 1.00 -2.76; O -3.02 0.15 -0.63; O 0.76 -3.01 0.21; In -0.56 1.16 2.84; O 2.90 -0.77 1.38; O -2.22 1.91 1.66; In 1.31 1.92 -2.44; O -0.27 3.14 -1.33", "formation_energy_eV": {"r²SCAN": 0.63, "HSE06": 0.77, "DD-PBE0": 0.43, "HISS": 0.11, "HSE06, relaxed": 0.67}, "of_which_the_images'_correction_in_r²SCAN_eV": 0.09, "the_hole_as_it_relaxed_in_HSE06_directly,_with_that_method's_lengths_and_spins": {"its_anions": [{"atom": "O", "its_metals_(and_how_many_O_each_has)": "In at 2.10 Å (5 O), In at 2.11 Å (6 O)", "spin": 0.83}], "atoms_with_at_least_0.1_of_the_hole's_spin": [{"atom": "O", "its_metals_(and_how_many_O_each_has)": "In at 2.10 Å (5 O), In at 2.11 Å (6 O)", "spin": 0.83, "is_the_defect's_own_atom": true}], "from_the_chosen_site_Å": 4.31, "from_the_other_charges'_forms_Å": {"0": 2.5, "−2": 0.5}, "film's_change": {"furthest_move": "O by 0.93 Å", "move_over_0.5_Å": "1 O", "bonds_broken": "1 In–O and 1 Ga–O", "bonds_made": "1 In–O"}, "formation_energy_eV": {"HSE06, relaxed": 0.67}}}, {"charge": "−2", "starting_structures": "39", "it_is": "an oxide ion", "its_anions": [{"atom": "O", "its_metals_(and_how_many_O_each_has)": "In at 2.04 Å (6 O), In at 2.07 Å (6 O), In at 2.15 Å (5 O)", "Bader_charge_e": -1.29}], "from_the_chosen_site_Å": 4.18, "film's_change": {"furthest_move": "O by 1.21 Å", "move_over_0.5_Å": "3 O and 1 In", "bonds_broken": "4 In–O", "bonds_made": "4 In–O"}, "atoms_within_3.5_Å_xyz": "O 0.00 0.00 0.00; In -1.23 1.29 -0.98; In -0.71 -1.92 0.33; In 2.07 0.57 0.08; O 1.13 2.01 1.22; O -0.13 -1.10 2.41; In -0.26 1.03 2.45; O 2.30 -0.59 -1.69; O -0.31 -1.94 -2.19; O -1.94 1.84 1.37; O -2.87 0.03 -0.93; O -0.50 0.94 -3.06; O 1.01 -3.08 -0.02; O -2.49 -1.48 1.46; O -0.08 3.05 -1.55; O 3.09 -0.83 1.24", "its_own_atoms'_wavenumbers_cm⁻¹": [597, 540, 271], "highest_filled_Kohn–Sham_level,_where_it's_over_the_valence_edge_and_lies_at_the_defect,_from_the_conduction_edge_eV": {"r²SCAN": -0.96, "HSE06": -1.95, "DD-PBE0": -2.69, "HISS": -2.87}, "formation_energy_eV": {"r²SCAN": -0.17, "HSE06": -0.49, "DD-PBE0": -1.16, "HISS": -1.74, "HSE06, relaxed": -0.62}, "of_which_the_images'_correction_in_r²SCAN_eV": 0.35, "to_add_for_a_free_energy_eV": {"against": "0.2 bar of O₂", "100 °C": 0.39}}], "between_the_charges'_forms_in_r²SCAN_Å": {"0 and −1": 2.7, "0 and −2": 2.5, "−1 and −2": 0.4}, "levels_from_the_conduction_edge_eV": {"(0/−2)": {"r²SCAN": -0.43, "HSE06": -0.67, "DD-PBE0": -1.0, "HISS": -1.25, "HSE06, relaxed": -0.7}, "(0/−1)": {"r²SCAN": -0.06, "HSE06": -0.07, "DD-PBE0": -0.4, "HISS": -0.66, "HSE06, relaxed": -0.1}, "(−1/−2)": {"r²SCAN": -0.8, "HSE06": -1.26, "DD-PBE0": -1.59, "HISS": -1.85, "HSE06, relaxed": -1.29}}, "those_levels_over_the_valence_edge_eV": {"(0/−2)": {"r²SCAN": 0.88, "HSE06": 1.61, "DD-PBE0": 2.02, "HISS": 1.96, "HSE06, relaxed": 1.69}, "(0/−1)": {"r²SCAN": 1.25, "HSE06": 2.21, "DD-PBE0": 2.61, "HISS": 2.55, "HSE06, relaxed": 2.29}, "(−1/−2)": {"r²SCAN": 0.51, "HSE06": 1.02, "DD-PBE0": 1.43, "HISS": 1.36, "HSE06, relaxed": 1.09}}, "correlation_energy_U,_the_second_electron's_level_less_the_first's_eV": {"r²SCAN": -0.74, "HSE06": -1.19, "DD-PBE0": -1.19, "HISS": -1.19, "HSE06, relaxed": -1.2}, "stablest_of_these_charges_at_the_conduction_edge,_before_any_hop": {"r²SCAN": "−2", "HSE06": "−2", "DD-PBE0": "−2", "HISS": "−2", "HSE06, relaxed": "−2"}, "those_methods_agree_on_it": true, "note_on_the_runs": "A run of rough relaxations has up to four, with the time of all and the steps of the longest.", "run_times": ["rough r²SCAN relaxations of a search, in our DFT code, 35 runs (180 to 181 atoms): 219 to 1,487 s each on 4 vCPUs (AMD EPYC, Intel Xeon).", "relaxations with a learned potential, and not DFT, 2 runs (181 atoms): 7 to 8 s each on one shared H100.", "r²SCAN relaxation and single point, in our DFT code, 4 runs (180 to 181 atoms): 233 to 786 s each on 8 vCPUs (AMD EPYC, Intel Xeon).", "single points in HSE06, DD-PBE0, HISS, with the search for lower states, in our DFT code, 3 runs (181 atoms): 51 to 144 s each on one H100.", "HSE06 relaxation and single point, in our DFT code, 4 runs (181 atoms): 36 to 72 s each on one H100.", "r²SCAN force constants by finite differences, in our DFT code, 3 runs (180 to 181 atoms): 202 to 627 s each on 8 vCPUs (AMD EPYC).", "the molecule O₂ in each method, in our DFT code (2 atoms): 43 s on one H200.", "rough r²SCAN relaxations of a search, in our DFT code (180 atoms): 44 s on 8 vCPUs (AMD EPYC).", "single points in HSE06, DD-PBE0, HISS, with the search for lower states, in our DFT code (180 atoms): 1,654 s on 16 vCPUs (Intel Xeon).", "HSE06 relaxation and single point, in our DFT code (180 atoms): 451 s on 16 vCPUs (AMD EPYC).", "single points in r²SCAN, HSE06, DD-PBE0, HISS, with the search for lower states, in our DFT code (180 atoms): 11,593 s on 32 vCPUs (Intel Xeon).", "single points in HSE06, with the search for lower states, in our DFT code (180 atoms): 43 s on one H100."]}